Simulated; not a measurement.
{"formula": "Li6CoO4", "space_group": "P4_2/nmc", "property": "band gap", "method": {"name": "HSE06, without phonons or spin–orbit coupling", "program": "dft", "known_error": "In our tests on 44 magnetic insulators of 3d metals, HSE06 missed the measured gap, mostly an edge of absorption, by 0.7 eV on average, and was usually too wide."}, "notes": ["Whether the gap is direct is judged in the zone of the magnetic cell, which is twice as large as the crystal's primitive cell and folds its bands.", "Excitations within a partly filled d shell can absorb light far below this gap.", "The remaining notes are on the crystal's structure and ground state.", "r²SCAN+U can choose the wrong magnetic order, or give one to a crystal that really has none."], "caution": "The crystal's structure or ground state is in some doubt; see the notes after the results.", "values": {"band_gap_eV": 4.38, "gap_type": "direct", "least_direct_gap_eV": 4.38, "sizes_of_the_largest_moments_within_atomic_spheres_μB": {"Co": 2.48}}, "structure": {"origin_choice": 2, "cell": {"a": 6.503, "c": 4.622}, "sites": [["Li", "4d", 0.25, 0.25, 0.2055], ["Li", "8f", 0.5318, 0.4682, 0.25], ["Co", "2a", 0.75, 0.25, 0.75], ["O", "8g", 0.25, 0.0142, 0.4666]], "relaxed_in": "r²SCAN+U (U = 2.3 eV on Co)", "starting_structure": "a calculated one from the Materials Project"}, "ground_state": {"method": "r²SCAN+U", "program": "dft", "energy_above_hull_meV_per_atom": 0, "band_gap_eV": 3.45, "magnetic_order": "antiferromagnetic"}, "notes_on_the_results": {"notes": ["The remaining notes are on the crystal's structure and ground state.", "The lowest calculated mixture of competing phases rests on the fitted energy of Co, with which that metal's compounds are usually off by 0.1 eV for each of its atoms, and seldom by over 0.3. Alloys and other metal-rich compounds of Co are left out in r²SCAN+U, and one of them might lower the mixture."]}, "run_times": {"this_property": ["HSE06 single point with band energies (44 atoms, 16 k-points, bands at 2 k-points, spin-polarised): 62 s on 16 vCPUs (AMD EPYC)."]}}